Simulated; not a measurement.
{"formula": "Ba3Ag4Ge4", "space_group": "Immm", "property": "optical response and colour of a metal", "method": {"name": "r²SCAN", "program": "dft", "known_error": "In our tests on 21 metals, its reflectance near 633 nm missed the measured one by 4 percentage points in the median, but by 19 to 28 in copper, TiN and AuAl₂, and in an earlier test by 38 in VN."}, "notes": ["The spectrum is that of independent particles, without local fields or spin–orbit coupling. The free electrons' damping isn't calculated, but taken as 0.1 eV. The transitions between bands are smeared by 0.1 eV, and their lifetimes, which would smooth peaks and dips, are left out.", "A reflectance is a flat surface's at normal incidence, and the colour is that of its mirror reflection in daylight. They and ε are means over polarisations. The film is free-standing and has that mean ε, and the sunlight is AM1.5G. The sphere is far smaller than the wavelength, and a value for a range is a mean over photon energy. The dip is the lowest clear local minimum from 390 to 750 nm, and its place is only rough.", "r²SCAN puts the filled d bands of Ag too high, so any transitions from them begin too low, in a true metal by some tenths of an eV.", "The lowest plasmon is taken as the first energy at which ε₁ rises through zero with an ε₂ under 2, or under 5 if that zero is sharp. The strongest peak of energy loss can lie far higher. Over 8 eV ε₁ often grazes zero, so the plasmon can be many eV wide, and another zero could have counted. Its energy hasn't been tested against measurement."], "values": {"unscreened_plasma_energy_of_free_electrons_eV": 3.33, "least_unscreened_plasma_energy_over_polarisations_eV": 3.01, "polarisation_of_plasmon_and_onset": "along a", "lowest_plasmon_eV": 11.06, "interband_onset_eV": null, "reflectance_percent": {"450 nm": 40, "550 nm": 40, "633 nm": 43, "650 nm": 43}, "permittivity_at_633_nm": {"ε1": 0.56, "ε2": 11}, "dip_in_reflectance": {"wavelength_nm": 510, "reflectance_percent": 35}, "interband_ε2": {"0.5 eV": 40, "0.75 eV": 27, "1 eV": 19, "1.25 eV": 15, "1.5 eV": 11, "2 eV": 11, "3 eV": 9.8, "5 eV": 6.3}, "colour_CIELAB": {"L*": 70, "a*": 5, "b*": 1, "C*": 5}, "sunlight_absorbed_by_an_opaque_piece_percent": 52, "daylight_through_a_10_nm_film_percent": 44, "width_of_hyperbolic_range_eV": 0.0, "absorption_of_a_small_sphere_in_water_um2_per_um3": {"400 to 700 nm": 20, "700 to 1350 nm": 9.7}, "mean_interband_ε2_from_800_to_2500_nm": 21}, "structure": {"cell": {"a": 4.63, "b": 4.691, "c": 26.411}, "sites": [["Ba", "2a", 0, 0, 0], ["Ba", "4j", 0.5, 0, 0.1504], ["Ag", "4i", 0, 0, 0.2496], ["Ag", "4j", 0.5, 0, 0.4026], ["Ge", "4i", 0, 0, 0.4534], ["Ge", "4j", 0.5, 0, 0.3018]], "relaxed_in": "r²SCAN", "starting_structure": "a calculated one from the Alexandria database"}, "ground_state": {"method": "r²SCAN", "program": "dft", "energy_above_hull_meV_per_atom": 66, "magnetic_order": "none"}, "notes_on_the_results": {"notes": ["The free electrons' plasma energy is 3.33 eV (3.7 along a, 3.2 along b and 3.0 along c). The plasmon is given for light polarised along a, where the crystal conducts best. That polarisation's ε₁ first rises through zero at 1.81 eV, but with an ε₂ of 11 that is too damped to count as a plasmon. The lowest zero that is sharp, or has little loss, is the plasmon at 11.06 eV.", "Up to 8 eV, the mean ε₂ of the transitions between bands has a local peak of 11 at 2.8 eV. For light polarised along a, the ε₂ of the transitions between bands is already over 1 at 0.3 eV, the lowest energy that is looked at, so no onset is given. A clear window, in which it stays under 1 just above the plasmon, is looked for only where the plasmon lies under 5 eV.", "At 633 nm, by axis, ε is 0.27 + 11i along a, 5.2 + 7.8i along b and −3.8 + 14i along c. Depending on the polarisation, it reflects 44% along a, 32% along b and 54% along c, a contrast of 23 points by the unrounded values.", "The absorption of a small sphere of it in water has no strong, clear peak between 0.5 and 5 eV, but rises to 71 μm² per μm³ by 5 eV. The sphere's plasmon needs ε₁ near −3.5 and a small ε₂.", "From 1.13 eV to 2.40 eV, ε₁ is negative for one polarisation and positive for another, and that is the widest of several such stretches. But to count as hyperbolic it has to be larger in size than ε₂ in both, and no such range is 0.05 eV wide. Within that stretch it comes nearest at 1.48 eV, where ε is −0.96 + 14i along a, 4.1 + 6.7i along b and −8.8 + 14i along c."]}, "run_times": {"this_property": ["r²SCAN single point with independent-particle optics (11 atoms, 200 k-points, 177 bands, k·p interpolation between the k-points): 2.5 min on 4 vCPUs (AMD EPYC)."]}}